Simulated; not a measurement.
{"reaction": "[Zr(OH)₄(H₂O)₂] + HCO₃⁻ + H⁺ ⇌ [Zr(CO₃)(OH)₂(H₂O)₃] + H₂O", "what": "Exchange of hydroxide, oxide or water for HCO₃⁻, and a proton, to give Zr(IV) with 1 × carbonate, at a net charge of 0", "ligand": {"name": "carbonate", "as_a_neutral_molecule": "H₂CO₃", "SMILES_without_its_movable_protons,_and_with_its_donors_numbered": "[O-:1]C([O-:2])=[O:3]"}, "about": "An equilibrium in water at 25 °C and infinite dilution, of the sort that decides what wet etches, cleans and polishes dissolve and keep in solution. A complex here has one central atom, and is given in its lowest form found, with whatever number of bound waters that has. Ions and ligands are crossed to fill series, so many of these species would really precipitate, polymerise or react further, or form too slowly to be seen, and none of that is considered.", "series": ["Exchange of hydroxide, oxide or water for HCO₃⁻, and a proton, to give M(IV) with 1 × carbonate, at a net charge of 0", "Exchange of hydroxide, oxide or water for L, with a charge of −1, and a proton, to give Zr(IV) with 1 × L, at a net charge of 0", "Exchange of hydroxide, oxide or water for HCO₃⁻, and a proton, to give Zr(IV) with n × carbonate, at a net charge of 0", "Exchange of hydroxide, oxide or water for HCO₃⁻, and a proton, to give Zr(IV) with 1 × carbonate, at a net charge of q"], "method": {"solvent": "There are two models of the water, both inside a continuum. The fuller one gives each solute 12 explicit outer waters, beyond any that are bound to its centre. The other has no outer waters. The continuum has no hydrogen bonds, and hydrates small or highly charged ions too weakly, so without outer waters a reaction that neutralises charge is often too favourable by many powers of ten.", "structures": "The learned potential OrbMol-v2, with a cheap continuum and corrections from DFT, searched the number of bound waters, the donors, the protons' places, the shape and the conformation. The lowest forms were then relaxed in B3LYP-D4 by PySCF, in C-PCM water with SMD's radii, with def2-SVP on H to F, def2-TZVP on heavier atoms (less the main groups' f functions), and diffuse functions on N, chalcogens and halogens. They were ranked by their free energy in ωB97M-V, the main method, less 8 kJ/mol for each bound water, which is our estimate of its gain from outer waters. The lowest was given outer waters, as were any close second and any likely form with one or two more bound waters, which may last only among outer ones. The lowest of those was then taken, by that method and the potential's vibrations, or by DFT's own where those were in doubt. It's used in every method. The model with no outer waters uses the form from which that cluster was begun, which needn't be its own lowest. Except under its clusters, a species is described below as it is with no outer waters.", "outer_waters": "The learned potential searched about 250 arrangements of the outer waters on that form, and B3LYP-D4 relaxed the whole of the likeliest cluster in which the solute keeps its protons and ligands. Its vibrations are from one-sided differences of DFT's forces, less the potential's estimate of their anharmonic error. A solute X has the chemical potential of X(H₂O)₁₂, less that of (H₂O)₁₂ at a twelfth of the liquid's concentration. One minimum so stands for the liquid's many arrangements. Bound waters may come off as it relaxes, which leaves more than 12 outer ones, and those further ones are subtracted at water's own chemical potential. The solute's conformation isn't searched again among the waters, so it may keep an inner hydrogen bond that they would really open. A free ligand, or an ion with only water's ligands, usually has the mean of two or three independent searches. Any CCSD(T) value with outer waters is ωB97M-V's, plus what CCSD(T) changes in the reaction without them, in which each proton is for this counted as H₃O⁺ less H₂O. There is none if a species has another form among the waters.", "free_energies": "All methods share the terms for nuclear motion: a rigid rotor with B3LYP-D4's unscaled harmonic vibrations, from differences of its forces, with Grimme's free-rotor entropy for modes under about 100 cm⁻¹. Small imaginary wavenumbers, which waters' nearly free turns often give, count as real. The terms include the spin's multiplicity and the symmetry number, which for a complex and its clusters is that of its donors on the nearest ideal polyhedron, halved if it's chiral and its ligand isn't. A linear complex has the whole molecule's, if that is larger. Other forms, conformers and orbital degeneracy aren't counted. Solutes are at 1 mol/L, and water is the pure liquid.", "stand_ins": "So it searched again, with a closed-shell element standing in for the centre, for the outer waters of [Zr(OH)₄(H₂O)₂], and for the outer waters of [Zr(CO₃)(OH)₂(H₂O)₃]. DFT relaxed both results with the real element, and the second was taken if it was clearly lower or a new form.", "energies": "Final energies are single points by PySCF, in the def2-TZVPD basis with density fitting, in SMD's continuum of water at 25 °C, with SMD18's radii for Br and I and at least 2 Å for each metal. Elements past Kr have def2's scalar-relativistic core potentials, and there is no other relativity, no spin–orbit coupling and no counterpoise correction. The second continuum is C-PCM, with 1.2 times the van der Waals radii (1.32 Å for H, and at least 2.4 Å for metals) and no surface tensions. The values in a vacuum are on the same structures. There most ions with two or more negative charges don't bind their last electrons, which only the basis holds in. CCSD(T) is a composite estimate of its basis limit in a vacuum, with ωB97M-V's solvation energy added: Hartree–Fock in quadruple zeta, MP2's correlation extrapolated from triple and quadruple zeta (both by PySCF), and Psi4's DLPNO-CCSD(T) less its local MP2 in triple zeta, with its normal cut-offs, but for a tight one on pairs and looser ones on triples. The bases are jun-cc-pV(n+d)Z for H, B to F and Al to Cl, cc-pwCVnZ for the d block, and aug-cc-pwCVnZ less its highest diffuse shell for the heavier p block, with core potentials from Cu on. The d block's outer cores and the heavier p block's d shells are correlated, and other cores are frozen. On 14 small reactions of ours, the local approximation was 0.014 eV (0.6% of their mean size) from canonical CCSD(T) on average, and at most 0.04 eV (3%), and bound every complex a little too weakly. ", "water": "With outer waters, a water molecule's chemical potential is the step from (H₂O)₁₂ to (H₂O)₁₃, by the means of about 16 searches of each. Without them, it's that of one molecule in the continuum, at 55.34 mol/L.", "protons": "With outer waters, the proton's chemical potential is calculated, as the step from (H₂O)₁₂ to H⁺(H₂O)₁₂. Without them it isn't calculated: its hydration free energy is −1112.5 kJ/mol, which Tissandier and colleagues derived from measurements (as given by Kelly, Cramer and Truhlar, J. Phys. Chem. B 111, 408).", "properties": "Charges, spins and Wiberg's bond orders are of ωB97M-V's orbitals in SMD, in intrinsic atomic orbitals that are built on the free atoms' Hartree–Fock orbitals. The frontier levels are that calculation's too, where the lowest empty one is often a diffuse state, and the dipole is about the centre of mass.", "tests": "Of 464 species that were searched again with twice the starts, 13 came out over 14 kJ/mol lower with outer waters, which is 2.5 powers of ten in a constant, and 13 as much higher. The largest fall was 25 kJ/mol. Of 925 searches of outer waters on ions that had several, 1 ended over 25 kJ/mol above their middle one, or the lower of two. Such a stray is left out, but wouldn't be noticed in a complex with a ligand, which nearly always has only one. In 189 reactions with no outer waters, ωB97M-V/def2-QZVPPD was 2.9 kJ/mol from the main method on average (4.2% of their free energies' mean size). In 189 reactions with no outer waters, ωB97M-V by Psi4 was 0.9 kJ/mol from the main method on average (1.3% of their free energies' mean size).", "runs": "The runs below include those on rival forms, whose warnings needn't apply to the forms that are used."}, "results": [{"model": "with 12 outer waters", "equation": "[Zr(OH)₄(H₂O)₂] + HCO₃⁻ + H⁺ ⇌ [Zr(CO₃)(OH)₂(H₂O)₃] + H₂O", "known_error": "We found too few measured constants of this sort to check it. As a rough guide, this is the check of our binding constants. Against 553 binding constants that were measured, or follow from measured constants, ωB97M-V's values with 12 outer waters were 2.5 powers of ten off on average (50% of their mean size), with a mean error of +1.8.", "scatter": "Independent searches of one solute's outer waters scatter by about 6 kJ/mol, which here is a standard deviation of about 1.3 in the value.", "log₁₀ K of exchange": {"ωB97M-V": 13.5, "PBE0-D3(BJ)": 11.2, "r²SCAN-D4": 10.8, "CCSD(T)": 15.4}, "agreement": "The 4 methods agree in sign, and span 4.6, or 34% of ωB97M-V's value. They share the structures and the model of the water, whose errors aren't in that spread."}, {"model": "with no outer waters", "equation": "[Zr(OH)₄(H₂O)₂] + HCO₃⁻ + H⁺ ⇌ [Zr(CO₃)(OH)₂(H₂O)₃] + H₂O", "known_error": "We found too few measured constants of this sort to check it. As a rough guide, this is the check of our binding constants. Against 553 binding constants that were measured, or follow from measured constants, ωB97M-V's values with no outer waters were 9.3 powers of ten off on average (185% of their mean size), with a mean error of +9.3.", "log₁₀ K of exchange": {"ωB97M-V": 10.1, "PBE0-D3(BJ)": 12.0, "r²SCAN-D4": 11.7, "LC-ωPBE-D3(BJ)": 12.3, "CCSD(T)": 13.6}, "agreement": "The 5 methods agree in sign, and span 3.5, or 35% of ωB97M-V's value. They share the structures and the model of the water, whose errors aren't in that spread.", "in_another_continuum": {"ωB97M-V in C-PCM": 10.1}}], "free_energy's_parts_kJ_per_mol": {"ωB97M-V energy in a vacuum": -1417.5, "ωB97M-V SMD solvation": 169.8, "the protons' cited hydration": 1112.5, "B3LYP-D4 nuclear motion, with spin and symmetry": 77.6, "total with no outer waters": -57.6, "ωB97M-V change to the model with outer waters": -19.4, "total with 12 outer waters": -77.0}, "second_search": {"about": "The species were searched again, with twice the starts and other random numbers, and their outer waters once more. The record's other values are the first search's.", "equation": "[Zr(OH)₄(H₂O)₂] + HCO₃⁻ + H⁺ ⇌ [Zr(CO₃)(OH)₂(H₂O)₃] + H₂O", "ωB97M-V's log₁₀ K of exchange": {"with 12 outer waters": 11.8, "with no outer waters": 8.7}, "ωB97M-V_free_energy_above_the_first_search's_form_with_no_outer_waters_kJ_per_mol": {"[Zr(OH)₄(H₂O)₂]": -2.1, "HCO₃⁻": 0.0, "[Zr(CO₃)(OH)₂(H₂O)₃]": 5.6}}, "species": [{"species": "[Zr(OH)₄(H₂O)₂]", "spin": "singlet", "coordination_number": 6, "shape": "distorted octahedral", "opposite_each_other": ["H₂O and OH", "H₂O and OH", "OH and OH"], "bonds_to_the_centre": [{"donor": "OH", "B3LYP-D4_lengths_Å": [2.015, 2.015, 2.033, 2.061], "ωB97M-V_bond_orders": [0.83, 0.83, 0.79, 0.7]}, {"donor": "H₂O", "B3LYP-D4_lengths_Å": [2.362, 2.386], "ωB97M-V_bond_orders": [0.27, 0.25]}], "ωB97M-V_charges_e": {"Zr": 1.71, "H₂O, on average": 0.15, "OH, on average": -0.51}, "most_positive_proton": {"on": "O", "ωB97M-V_charge_e": 0.434, "B3LYP-D4_bond_length_Å": 0.97}, "ωB97M-V_levels_eV": {"highest filled": -10.62, "lowest empty": 0.563}, "ωB97M-V_dipole_D": 12.21, "ωB97M-V_SMD_solvation_energy_kJ_per_mol": -176.8, "CCSD_T1_diagnostic": 0.0161, "B3LYP-D4_zero_point_energy_kJ_per_mol": 250.1, "symmetry_number": 2, "searched": {"relaxations by the learned potential": 264, "constitutions ranked by DFT": 14, "forms that DFT began to relax": 6}, "other_forms": [{"form": "[Zr(OH)₄(H₂O)]", "spin": "singlet", "shape": "trigonal bipyramidal", "donors": {"OH": 4, "H₂O": 1}, "free_energy_above_it_with_no_outer_waters_kJ_per_mol": {"ωB97M-V": 7.4, "PBE0-D3(BJ)": 0.7, "r²SCAN-D4": 7.3, "LC-ωPBE-D3(BJ)": 3.1}}, {"form": "[Zr(OH)₄(H₂O)₃]", "spin": "singlet", "shape": "capped octahedral", "donors": {"H₂O": 3, "OH": 4}, "free_energy_above_it_with_no_outer_waters_kJ_per_mol": {"ωB97M-V": 27.1, "PBE0-D3(BJ)": 32.0, "r²SCAN-D4": 24.3, "LC-ωPBE-D3(BJ)": 34.2}}], "its_clusters_with_outer_waters": [{"hydrogen_bonds_given_to_the_outer_waters": 7, "hydrogen_bonds_taken_from_them": 5, "ωB97M-V_charge_on_them_e": 0.01, "B3LYP-D4_bonds_to_the_centre_Å": {"OH": [2.018, 2.043, 2.054, 2.1], "H₂O": [2.294, 2.315]}, "ωB97M-V_chemical_potential_less_that_with_no_outer_waters_kJ_per_mol": -18.4}, {"hydrogen_bonds_given_to_the_outer_waters": 7, "hydrogen_bonds_taken_from_them": 4, "ωB97M-V_charge_on_them_e": 0.1, "B3LYP-D4_bonds_to_the_centre_Å": {"OH": [2.018, 2.028, 2.04, 2.074], "H₂O": [2.307, 2.366]}, "ωB97M-V_chemical_potential_less_that_with_no_outer_waters_kJ_per_mol": -4.7}, {"hydrogen_bonds_given_to_the_outer_waters": 8, "hydrogen_bonds_taken_from_them": 7, "ωB97M-V_charge_on_them_e": -0.05, "B3LYP-D4_bonds_to_the_centre_Å": {"OH": [2.003, 2.031, 2.077, 2.115], "H₂O": [2.304, 2.339]}, "ωB97M-V_chemical_potential_less_that_with_no_outer_waters_kJ_per_mol": -9.5}]}, {"species": "HCO₃⁻", "spin": "singlet", "the_ligands'_movable_protons_are_on": {"O": 1}, "most_positive_proton": {"on": "O", "ωB97M-V_charge_e": 0.414, "B3LYP-D4_bond_length_Å": 0.972}, "ωB97M-V_most_negative_donor's_charge_e": -0.8, "ωB97M-V_levels_eV": {"highest filled": -9.707, "lowest empty": 1.004}, "ωB97M-V_dipole_D": 4.53, "ωB97M-V_SMD_solvation_energy_kJ_per_mol": -300.4, "CCSD_T1_diagnostic": 0.0161, "B3LYP-D4_zero_point_energy_kJ_per_mol": 67.7, "symmetry_number": 1, "searched": {"relaxations by the learned potential": 132, "constitutions ranked by DFT": 1, "forms that DFT began to relax": 1}, "its_clusters_with_outer_waters": [{"hydrogen_bonds_given_to_the_outer_waters": 1, "hydrogen_bonds_taken_from_them": 5, "ωB97M-V_charge_on_them_e": -0.24, "ωB97M-V_chemical_potential_less_that_with_no_outer_waters_kJ_per_mol": 4.0}, {"hydrogen_bonds_given_to_the_outer_waters": 1, "hydrogen_bonds_taken_from_them": 6, "ωB97M-V_charge_on_them_e": -0.27, "ωB97M-V_chemical_potential_less_that_with_no_outer_waters_kJ_per_mol": -8.4}, {"hydrogen_bonds_given_to_the_outer_waters": 1, "hydrogen_bonds_taken_from_them": 5, "ωB97M-V_charge_on_them_e": -0.25, "ωB97M-V_chemical_potential_less_that_with_no_outer_waters_kJ_per_mol": -4.6}]}, {"species": "[Zr(CO₃)(OH)₂(H₂O)₃]", "spin": "singlet", "coordination_number": 7, "shape": "pentagonal bipyramidal", "opposite_each_other": ["H₂O and O of CO₃", "H₂O and OH"], "bonds_to_the_centre": [{"donor": "O of CO₃", "B3LYP-D4_lengths_Å": [2.179, 2.185], "ωB97M-V_bond_orders": [0.48, 0.48]}, {"donor": "OH", "B3LYP-D4_lengths_Å": [1.987, 2.022], "ωB97M-V_bond_orders": [0.9, 0.82]}, {"donor": "H₂O", "B3LYP-D4_lengths_Å": [2.327, 2.33, 2.335], "ωB97M-V_bond_orders": [0.31, 0.28, 0.3]}], "ωB97M-V_charges_e": {"Zr": 1.74, "CO₃": -1.36, "H₂O, on average": 0.18, "OH, on average": -0.46}, "most_positive_proton": {"on": "O", "ωB97M-V_charge_e": 0.44, "B3LYP-D4_bond_length_Å": 0.971}, "ωB97M-V_levels_eV": {"highest filled": -10.212, "lowest empty": 0.548}, "ωB97M-V_dipole_D": 21.64, "ωB97M-V_SMD_solvation_energy_kJ_per_mol": -276.6, "CCSD_T1_diagnostic": 0.0173, "B3LYP-D4_zero_point_energy_kJ_per_mol": 299.3, "symmetry_number": 0.5, "searched": {"relaxations by the learned potential": 176, "constitutions ranked by DFT": 29, "forms that DFT began to relax": 9}, "other_forms": [{"form": "[Zr(HCO₃)(OH)₃(H₂O)₂]", "spin": "singlet", "shape": "octahedral", "donors": {"O of HCO₃": 1, "OH": 3, "H₂O": 2}, "the_ligands'_movable_protons_are_on": {"O": 1}, "free_energy_above_it_with_no_outer_waters_kJ_per_mol": {"ωB97M-V": 5.2, "PBE0-D3(BJ)": -0.8, "r²SCAN-D4": 3.3, "LC-ωPBE-D3(BJ)": 2.0}}, {"form": "[Zr(CO₃)(OH)₂(H₂O)₂]", "spin": "singlet", "shape": "trigonal prismatic", "donors": {"O of CO₃": 2, "OH": 2, "H₂O": 2}, "free_energy_above_it_with_no_outer_waters_kJ_per_mol": {"ωB97M-V": 20.0, "PBE0-D3(BJ)": 12.9, "r²SCAN-D4": 20.0, "LC-ωPBE-D3(BJ)": 15.9}}], "B3LYP-D4_harmonic_wavenumbers_cm⁻¹": "63 82 90 99 106 123 142 148 154 158 179 186 194 207 224 270 276 295 305 321 330 344 346 359 372 516 522 558 579 593 597 682 765 824 1064 1273 1567 1571 1578 1631 3742 3744 3748 3818 3819 3821 3825 3830", "B3LYP-D4_atoms_Å": "Zr 0.000 0.000 0.000; O 1.909 -0.248 -1.034; C 1.369 -0.696 -2.148; O 0.054 -0.741 -2.048; O 2.005 -1.032 -3.154; O -2.209 -0.317 -0.685; O -0.077 -1.768 0.905; O 1.204 1.025 1.261; O -0.337 2.021 -1.110; O -1.428 0.970 1.561; H -2.295 -0.865 -1.482; H 2.144 1.105 1.046; H -0.982 1.602 2.149; H -1.008 2.071 -1.810; H 0.331 -2.029 1.743; H -2.267 1.383 1.300; H -0.426 2.835 -0.589; H -2.858 -0.659 -0.049", "forms_compared_with_outer_waters": {"about": "Each is from its own search, and as DFT left it. Their free energies are by ωB97M-V and the learned potential's vibrations, and are unsure by about 10 kJ/mol. ", "forms": [{"form": "[Zr(CO₃)(OH)₂(H₂O)₃]", "spin": "singlet", "shape": "pentagonal bipyramidal", "donors": {"O of CO₃": 2, "H₂O": 3, "OH": 2}, "free_energy_kJ_per_mol": 0}, {"form": "[Zr(HCO₃)(OH)₃(H₂O)₂]", "spin": "singlet", "shape": "octahedral", "donors": {"O of HCO₃": 1, "OH": 3, "H₂O": 2}, "the_ligands'_movable_protons_are_on": {"O": 1}, "free_energy_kJ_per_mol": 43}]}, "its_clusters_with_outer_waters": [{"hydrogen_bonds_given_to_the_outer_waters": 6, "hydrogen_bonds_taken_from_them": 4, "ωB97M-V_charge_on_them_e": 0.23, "B3LYP-D4_bonds_to_the_centre_Å": {"O of CO₃": [2.176, 2.238], "OH": [2.027, 2.062], "H₂O": [2.243, 2.249, 2.267]}, "ωB97M-V_chemical_potential_less_that_with_no_outer_waters_kJ_per_mol": -35.3}], "the_first_cluster's_B3LYP-D4_atoms_Å": "Zr 0.000 0.000 0.000; O 2.048 -0.556 -0.711; C 1.602 -0.948 -1.871; O 0.297 -1.006 -1.907; O 2.320 -1.194 -2.869; O -1.975 -0.091 -1.060; O -0.495 -1.713 0.964; O 1.188 0.768 1.500; O 0.393 1.851 -1.216; O -1.435 1.313 1.166; H -2.023 -0.180 -2.043; H 2.138 0.601 1.425; H -1.002 1.969 1.761; H -0.104 2.022 -2.062; H -0.203 -1.954 1.854; H -2.162 1.820 0.697; H 0.468 2.736 -0.760; H -2.895 0.002 -0.692; O -0.934 2.416 -3.470; H -0.197 2.387 -4.125; H -1.449 1.592 -3.631; O 3.362 1.261 -3.681; H 4.188 1.154 -4.176; H 3.109 0.351 -3.402; O -2.159 -3.490 -0.198; H -1.542 -2.856 0.260; H -2.027 -4.341 0.245; O 0.407 -0.718 -5.009; H 1.047 -0.985 -4.314; H 0.658 0.209 -5.211; O -1.980 -0.121 -3.787; H -2.726 -0.374 -4.351; H -1.158 -0.446 -4.242; O 0.373 4.266 -0.071; H -0.500 4.460 -0.473; H 0.212 4.029 0.867; O -1.915 4.310 -1.729; H -2.348 5.060 -2.164; H -1.588 3.725 -2.453; O -4.757 -2.694 -0.356; H -5.069 -2.971 -1.231; H -3.817 -3.009 -0.304; O 1.190 1.991 -5.152; H 1.436 2.499 -5.939; H 2.034 1.812 -4.662; O 0.249 3.041 2.439; H 0.349 3.204 3.388; H 0.794 2.232 2.220; O -3.340 2.752 0.009; H -2.901 3.318 -0.672; H -3.891 2.121 -0.482; O -4.482 -0.009 -0.153; H -4.542 0.189 0.794; H -4.661 -0.984 -0.224"}], "run_times": ["a search by a learned potential (OrbMol-v2, with a cheap continuum), with single points by B3LYP-D4 in C-PCM water in PySCF, 3 runs (3 to 21 atoms): 18 to 189 s each on 8 vCPUs (AMD EPYC).", "relaxation of the likeliest forms by B3LYP-D4 in C-PCM water, in PySCF, 5 runs (15 to 21 atoms): 200 to 733 s each on 8 vCPUs (AMD EPYC, Intel Xeon).", "a search by a learned potential (OrbMol-v2, with a cheap continuum), with single points and forces by B3LYP-D4 in C-PCM water in PySCF, 2 runs (21 to 24 atoms): 198 to 815 s each on 8 vCPUs (AMD EPYC, Intel Xeon).", "relaxation of the likeliest forms by B3LYP-D4 in C-PCM water, in PySCF, 3 runs (3 to 5 atoms): 17 to 44 s each on 4 vCPUs (AMD EPYC).", "vibrations by B3LYP-D4 in C-PCM water, in PySCF, 5 runs (3 to 12 atoms): 5 to 305 s each on 4 vCPUs (AMD EPYC, Intel Xeon).", "def2-TZVPD single points in PySCF, in four functionals in SMD water, and in ωB97M-V also in C-PCM and a vacuum, 20 runs (3 to 18 atoms): 11 to 567 s each on 4 vCPUs (AMD EPYC, Intel Xeon).", "vibrations by B3LYP-D4 in C-PCM water, in PySCF, 11 runs (15 to 18 atoms): 167 to 377 s each on 16 vCPUs (AMD EPYC, Intel Xeon).", "a search for forms with more bound waters by a learned potential (OrbMol-v2, with a cheap continuum), with single points by B3LYP-D4 in C-PCM water in PySCF, 4 runs (21 to 24 atoms): 74 to 122 s each on 8 vCPUs (AMD EPYC, Intel Xeon).", "a search of outer waters by a learned potential (OrbMol-v2, with a cheap continuum), 12 runs (41 to 54 atoms): 563 to 1,102 s each on 32 vCPUs (AMD EPYC, Intel Xeon).", "relaxation with outer waters by B3LYP-D4 in C-PCM water, in PySCF, 20 runs (41 to 54 atoms): 287 to 1,295 s each on 16 vCPUs (AMD EPYC, Intel Xeon).", "a search of outer waters by a learned potential (OrbMol-v2, with a cheap continuum), with a closed-shell stand-in for the centre, 8 runs (51 to 54 atoms): 653 to 1,574 s each on 32 vCPUs (AMD EPYC, Intel Xeon).", "vibrations with outer waters by B3LYP-D4 in C-PCM water, in PySCF, 16 runs (41 to 54 atoms): 981 to 3,503 s each on 32 vCPUs (AMD EPYC, Intel Xeon).", "def2-TZVPD single points in PySCF, in three functionals in SMD water, 4 runs (51 atoms): 867 to 1,027 s each on 16 vCPUs (AMD EPYC, Intel Xeon).", "def2-TZVPD single points in PySCF, in three functionals in SMD water, 4 runs (41 atoms): 730 to 974 s each on 8 vCPUs (AMD EPYC, Intel Xeon).", "def2-TZVPD single points in PySCF, in three functionals in SMD water, 4 runs (54 atoms): 598 to 924 s each on 32 vCPUs (AMD EPYC, Intel Xeon).", "a search by a learned potential (OrbMol-v2, with a cheap continuum), with single points and forces by B3LYP-D4 in C-PCM water in PySCF, 3 runs (5 to 24 atoms): 53 to 516 s each on 16 vCPUs (AMD EPYC, Intel Xeon)."]}